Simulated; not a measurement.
{"title": "First ligand exchange, on hydroxylated α-Al₂O₃(0001), with 15.3 bridging OH per nm²: SiMe₃Cl binds at O–H and loses Cl as HCl", "sort": "first ligand exchange", "process": "Steps of this sort occur in an inhibitor's adsorption for area-selective deposition. These molecules and this surface are one of many combinations that were calculated for comparison, and need not be a working process.", "equation": "O–H* + SiMe₃Cl → O–SiMe₃* + HCl", "notation": "A star marks what is bound to the surface. Me is methyl.", "surface": "hydroxylated α-Al₂O₃(0001), with 15.3 bridging OH per nm²", "molecules": ["SiMe₃Cl, chlorotrimethylsilane", "HCl, hydrogen chloride"], "series": [{"series": "on several surfaces: SiMe₃Cl binds at X–H and loses Cl as HCl", "what_changes": "the surface", "here": "hydroxylated α-Al₂O₃(0001), with 15.3 bridging OH per nm²"}, {"series": "on hydroxylated α-Al₂O₃(0001), with 15.3 bridging OH per nm²: SiMe₃L binds at O–H and loses L as HL", "what_changes": "the ligand L", "here": "Cl"}, {"series": "on hydroxylated α-Al₂O₃(0001), with 15.3 bridging OH per nm²: a precursor of Si binds at O–H and loses Cl as HCl", "what_changes": "the rest of the precursor", "here": "SiMe₃Cl"}], "method": {"slab": "The slab was cut from the bulk crystal, with 4 Al–O₃–Al layers, of which the lowest is held. Each outer Al was replaced by three H. Its back is bare and relaxed. The cell has r²SCAN+rVV10's own lattice constants. For this record DFT relaxed all but the 35 held atoms of the slab's 154 (Al₄₉H₂₁O₈₄), in a periodic cell of 12.58 by 12.58 Å at 120° (1.37 nm²) that is 25 Å high.", "dft": "Plane-wave PAW DFT in our DFT code, with a cutoff of 540 eV (around which the plane waves fade out), the Γ point alone, Gaussian smearing of 0.01 eV and a dipole correction. Each gas is one molecule in a box, at the same cutoff. Structures were converged on r²SCAN+rVV10's own forces, to 0.03 eV/Å unless a doubt says otherwise, by our optimiser, in which a learned potential only chooses the next point. Each energy is then a single point with a search for lower electronic states, magnetic ones included. The values in HSE06-D3(BJ), rev-vdW-DF2, RPBE and ωB97M-V are such single points on r²SCAN+rVV10's structures, and not those methods' own minima or saddles. RPBE has no dispersion term, so can put a state that dispersion binds, as it does a large adsorbed molecule, far too high.", "search": "Paths were searched with the potential PET-MAD (PET-MAD-S 1.6, learned from r²SCAN without spin), with D3(BJ) added. From 9 choices of reacting atoms it relaxed 224 poses with the bonds half made, tried to climb from 40 of them to saddles, and drove the bonds from 20 other starts, and found 16 paths, repeats included. The choices were of these sorts: at an OH bonded to two Al, with that group's own hydrogen; at an OH bonded to two Al, with the proton of a neighbour, an OH bonded to two Al. A second learned potential made 167 further searches for saddles and relaxed 200 poses of the adsorbed gas. The path that is given began as the second potential's proposal. 9 of the lowest paths were then tried in DFT. The record gives one that runs downhill from the gas if there is one, and otherwise the lowest, preferring those without side reactions. Each saddle has a negative curvature in DFT, and was followed down on both sides. A lower path, or another reaction altogether, may exist. Any barrier between the gas and the path's start wasn't searched for in DFT.", "zero_point_terms": "They are harmonic, from the vibrations of 13 atoms at and around the reacting bonds, with all the others held. Each is for r²SCAN+rVV10's own states, and needn't suit a method whose value is between others. None is given for a value whose free molecule isn't wholly among those atoms.", "warnings": "The optimiser's points go through the program's interface for dynamics, which can warn of a trajectory's energy whenever the search jumps to an unrelated structure. A real change of electronic state at a given structure shows against its single point, and is then listed as a doubt."}, "known_errors": ["This sort of step missed our check against measurements. Against 4 measured apparent activation energies, of silanes with silica's OH and of water with Al–CH₃, with zero-point terms added, r²SCAN+rVV10 was off by 0.27 eV on average (31% of their mean size), and too low in 2. On the same structures the error was 0.26 eV (30%) in HSE06-D3(BJ), 0.28 eV (33%) in rev-vdW-DF2, 0.48 eV (56%) in RPBE. Of 5 differences over 0.3 eV between those cases, r²SCAN+rVV10 had the right sign in 3, and was off by 0.45 eV (55%) on average. One reference was measured in supercritical CO₂, and one is our slope through two measured rates. No barrier of a metal precursor, or on a nitride, was checked. As a rough test of energies, one molecule's ligand exchanges in r²SCAN+rVV10 released this share of a whole cycle's measured heat, which includes the film's condensation: 72% for Al₂O₃.", "In 97 random steps of this kind, searched with one potential, a second search with twice the tries found a path more than 0.1 eV lower, or one with no barrier, in 16, where barriers averaged 0.9 eV. Three slower ones hadn't ended, and neither search can find a mechanism that wasn't among its routes.", "On our structures, mostly of non-metals, VASP's single points repeated 133 of r²SCAN+rVV10's barriers to 0.008 eV on average (1% of their mean size), and 159 reaction energies to 0.012 eV (1%). A finer k-mesh moved such values by under 0.01 eV on average (under 1%), and by 0.17 eV at most.", "Energies are electronic ones, extrapolated to no smearing, with no zero-point, thermal or entropy terms and no spin–orbit coupling. They hold for this slab and coverage, and the slab's size wasn't varied for this case."], "doubts": ["Some of these results are doubtful; see the notes after them."], "reacting_bonds": {"site_and_mechanism": "at an OH bonded to two Al, with the proton of a neighbour, an OH bonded to two Al", "bonds_to_form": ["H144–Cl168", "Si155–O128"], "bonds_to_break": ["O124–H144", "Si155–Cl168"], "pairs_that_the_search_drew_together": ["H151–O124"], "bonds_free_to_break_or_stay": ["O128–H151"]}, "outcome": "Two saddles were found on the path. After that the atoms had to be dragged into the product's bonding, and fell out of it when they were let go, so the path's end is no minimum.", "values": [{"quantity": "barrier", "definition": "The energy of saddle 1 less that of the path's start. It's the path's largest rise from a minimum to a later saddle.", "eV": {"r²SCAN+rVV10": 1.76, "HSE06-D3(BJ)": 1.77, "rev-vdW-DF2": 1.69, "RPBE": 2.14, "ωB97M-V": 1.77}, "agreement": "The slab's 4 methods with dispersion span 0.08 eV, or 5% of r²SCAN+rVV10's value.", "zero_point_term_to_add_eV": {"r²SCAN+rVV10": -0.04}}, {"quantity": "saddle's energy from the gas", "definition": "The energy of saddle 1 less that of the reactants apart. It's negative where the saddle lies below the gas's level.", "eV": {"r²SCAN+rVV10": 1.24, "HSE06-D3(BJ)": 1.15, "rev-vdW-DF2": 1.23, "RPBE": 2.31, "ωB97M-V": 1.22}, "agreement": "The slab's 4 methods with dispersion agree on the sign, and span 0.09 eV, or 7% of r²SCAN+rVV10's value. RPBE, without dispersion, has the same sign as r²SCAN+rVV10."}, {"quantity": "largest rise", "definition": "Each method's own largest rise from one state to a later one, between the reactants and the products, among the states that it calculated. In r²SCAN+rVV10 it's from the path's start to saddle 1.", "eV": {"r²SCAN+rVV10": 1.76, "HSE06-D3(BJ)": 1.77, "rev-vdW-DF2": 1.69, "RPBE": 2.31, "ωB97M-V": 1.77}, "agreement": "The slab's 4 methods with dispersion span 0.08 eV, or 5% of r²SCAN+rVV10's value.", "zero_point_term_to_add_eV": {"r²SCAN+rVV10": -0.04}}, {"quantity": "adsorption energy", "definition": "The energy of the path's start less that of the reactants apart. It's negative where the gas binds, before it reacts. Only places near the reacting sites were searched.", "eV": {"r²SCAN+rVV10": -0.52, "HSE06-D3(BJ)": -0.62, "rev-vdW-DF2": -0.46, "RPBE": 0.18, "ωB97M-V": -0.55}, "agreement": "The slab's 4 methods with dispersion agree on the sign, and span 0.16 eV, or 31% of r²SCAN+rVV10's value. RPBE, without dispersion, has the opposite sign to r²SCAN+rVV10."}, {"quantity": "reaction energy", "definition": "The energy of the products apart less that of the reactants apart. It's negative where the step releases energy. The surface after was relaxed from this path's end, and may not be in its lowest form.", "eV": {"r²SCAN+rVV10": 0.29, "HSE06-D3(BJ)": 0.2, "rev-vdW-DF2": 0.35, "RPBE": 1.26, "ωB97M-V": 0.2}, "agreement": "The slab's 4 methods with dispersion agree on the sign, and span 0.15 eV, or 52% of r²SCAN+rVV10's value. RPBE, without dispersion, has the same sign as r²SCAN+rVV10."}, {"quantity": "reaction energy to the lowest product found", "definition": "The same equation's energy, to the lowest product of a separate search over sites and conformers, which a learned potential proposed and DFT relaxed. No path to that product was calculated. This case's series take this value. Its route or site, before it relaxed: at an OH bonded to two Al, with the proton of a neighbour, an OH bonded to two Al. In it O114 is bonded to Si155, Al110 and Al100; O128 is bonded to H135, Al109 and Al100; H135 is bonded to O128; Si155 is bonded to O114, C156, C164 and C160.", "eV": {"r²SCAN+rVV10": 0.13, "HSE06-D3(BJ)": 0.02, "rev-vdW-DF2": 0.19, "RPBE": 1.14, "ωB97M-V": 0.03}, "agreement": "The slab's 4 methods with dispersion agree on the sign, and span 0.17 eV, or 131% of r²SCAN+rVV10's value. RPBE, without dispersion, has the same sign as r²SCAN+rVV10."}], "rate_constants": {"about": "log₁₀ of rates in s⁻¹ over one saddle at one site, by harmonic transition-state theory. Each takes its method's energies, and r²SCAN+rVV10's quantum vibrations of the atoms that the zero-point terms cover, with those under 50 cm⁻¹ raised to that. The spread is that of the methods with dispersion. It isn't the whole error, since tunnelling, other paths, anharmonic motion and the other atoms' entropy are left out. None is given where a barrier is too low for the theory, or from a molecule that the method binds by under 3kT. They haven't been checked against measurements, and aren't rates of growth or etching.", "tables": [{"of": "From the path's start over saddle 1. The molecule can desorb instead, so this doesn't rank gases by how readily they react.", "rates": [{"celsius": 100, "log10_per_second": {"r²SCAN+rVV10": -10.4, "HSE06-D3(BJ)": -10.6, "rev-vdW-DF2": -9.6, "RPBE": null, "ωB97M-V": -10.6}, "spread_in_decades": 1.0}, {"celsius": 200, "log10_per_second": {"r²SCAN+rVV10": -5.5, "HSE06-D3(BJ)": -5.6, "rev-vdW-DF2": -4.8, "RPBE": null, "ωB97M-V": -5.6}, "spread_in_decades": 0.8}, {"celsius": 300, "log10_per_second": {"r²SCAN+rVV10": -2.3, "HSE06-D3(BJ)": -2.3, "rev-vdW-DF2": -1.7, "RPBE": null, "ωB97M-V": -2.4}, "spread_in_decades": 0.7}, {"celsius": 400, "log10_per_second": {"r²SCAN+rVV10": 0.0, "HSE06-D3(BJ)": -0.1, "rev-vdW-DF2": 0.5, "RPBE": null, "ωB97M-V": -0.1}, "spread_in_decades": 0.6}]}]}, "notes": ["Where two minima follow each other on the path, the saddle between them wasn't located. They can differ in conformation or in bonding."], "states": {"about": "All of these are r²SCAN+rVV10's, unless a key names another method. An atom's number is its place in the cell, and a bonded neighbour is any atom within about 1.3 times the sum of the covalent radii, which at a saddle can be a mere contact. Energies count from the surface before the step, with any arriving gas far away. An imaginary wavenumber is from DFT's curvature along a direction that the optimiser's model gave, so its size is a lower limit. Stiff vibrations are the harmonic ones above 1300 cm⁻¹, of the atoms around the reacting bonds alone. A slab's gap and edges are those of the whole thin slab at its k-points, surface states and underside included, so they aren't the material's own. Where a molecule has no bound empty level, its LUMO is a state of its box. The dipole is the whole cell's, and is positive where its positive end is on top.", "in_order": [{"state": "the surface before the step", "is": "a minimum", "lengths_Å": {"O124–H144": 0.96, "H151–O124": 2.08, "O128–H151": 0.97}, "stiff_vibrations_per_cm": [3614, 3893], "bonded_neighbours_Å": {"O124": "H144 0.96, Al110 1.82, Al103 1.93", "O128": "H151 0.97, Al109 1.82, Al100 1.93", "H144": "O124 0.96", "H151": "O128 0.97"}, "bader_charges_e": {"O124": -1.44, "O128": -1.5, "H144": 0.57, "H151": 0.62}, "gap_eV": {"r²SCAN+rVV10": 5.0, "HSE06-D3(BJ)": 5.69}, "band_edges_from_the_vacuum_eV": {"r²SCAN+rVV10": {"highest_filled": -5.57, "lowest_empty": -0.57}, "HSE06-D3(BJ)": {"highest_filled": -6.32, "lowest_empty": -0.63}}, "dipole_e_Å": 0.84}, {"state": "the arriving gas", "is": "a molecule of SiC₃H₉Cl", "lengths_Å": {"Si155–Cl168": 2.08}, "bonded_neighbours_Å": {"Si155": "C164 1.86, C160 1.86, C156 1.86, Cl168 2.08", "Cl168": "Si155 2.08"}, "bader_charges_e": {"Si155": 2.96, "Cl168": -0.81}, "homo_lumo_gap_eV": {"r²SCAN+rVV10": 7.09, "HSE06-D3(BJ)": 7.36}}, {"state": "the path's start", "is": "a minimum", "energy_eV": -0.52, "lengths_Å": {"H144–Cl168": 3.73, "Si155–O128": 3.84, "O124–H144": 0.96, "Si155–Cl168": 2.1, "H151–O124": 2.05, "O128–H151": 0.97}, "stiff_vibrations_per_cm": [3613, 3884], "bonded_neighbours_Å": {"O124": "H144 0.96, Al110 1.82, Al103 1.93", "O128": "H151 0.97, Al109 1.82, Al100 1.92", "H144": "O124 0.96", "H151": "O128 0.97", "Si155": "C156 1.85, C164 1.86, C160 1.86, Cl168 2.10", "Cl168": "Si155 2.10"}, "bader_charges_e": {"O124": -1.43, "O128": -1.5, "H144": 0.57, "H151": 0.62, "Si155": 2.95, "Cl168": -0.8, "sum over the atoms from the gas": 0.01}, "gap_eV": {"r²SCAN+rVV10": 4.89, "HSE06-D3(BJ)": 5.51}, "dipole_e_Å": 0.92}, {"state": "saddle 1", "is": "a saddle", "energy_eV": 1.24, "lengths_Å": {"H144–Cl168": 2.48, "Si155–O128": 2.18, "O124–H144": 0.96, "Si155–Cl168": 2.28, "H151–O124": 2.23, "O128–H151": 0.98}, "angles_deg": {"O124–H144–Cl168": 126, "Si155–Cl168–H144": 104, "Cl168–Si155–O128": 80, "H151–O128–Si155": 101}, "imaginary_wavenumber_per_cm": 166, "stiff_vibrations_per_cm": [3543, 3834], "bonded_neighbours_Å": {"O124": "H144 0.96, Al110 1.81, Al103 1.90", "O128": "H151 0.98, Al109 1.92, Si155 2.18", "H144": "O124 0.96", "H151": "O128 0.98", "Si155": "C164 1.88, C156 1.90, C160 1.91, O128 2.18, Cl168 2.28", "Cl168": "Si155 2.28"}, "bader_charges_e": {"O124": -1.46, "O128": -1.45, "H144": 0.59, "H151": 0.61, "Si155": 2.9, "Cl168": -0.76}, "gap_eV": {"r²SCAN+rVV10": 5.12, "HSE06-D3(BJ)": 5.8}, "dipole_e_Å": 0.34, "other_bonds_since_the_reactants": "Al100–O128 parted"}, {"state": "intermediate 1", "is": "a minimum", "energy_eV": -0.01, "lengths_Å": {"H144–Cl168": 2.06, "Si155–O128": 1.74, "O124–H144": 0.99, "Si155–Cl168": 4.26, "H151–O124": 1.95, "O128–H151": 1.0}, "other_bonds_since_the_reactants": "Al100–O128 parted"}, {"state": "saddle 2", "is": "a saddle", "energy_eV": 0.12, "lengths_Å": {"H144–Cl168": 2.0, "Si155–O128": 1.71, "O124–H144": 1.01, "Si155–Cl168": 4.12, "H151–O124": 1.33, "O128–H151": 1.2}, "angles_deg": {"O124–H144–Cl168": 172, "Si155–Cl168–H144": 50, "Cl168–Si155–O128": 95, "H151–O128–Si155": 104}, "imaginary_wavenumber_per_cm": 913, "stiff_vibrations_per_cm": [1638, 2903], "bonded_neighbours_Å": {"O124": "H144 1.01, Al110 1.86, Al103 2.09", "O128": "H151 1.20, Si155 1.71, Al109 2.01, Al100 2.39", "H144": "O124 1.01", "H151": "O128 1.20", "Si155": "O128 1.71, C164 1.86, C156 1.87, C160 1.87", "Cl168": "none"}, "bader_charges_e": {"O124": -1.44, "O128": -1.6, "H144": 0.61, "H151": 0.64, "Si155": 3.02, "Cl168": -0.79}, "gap_eV": {"r²SCAN+rVV10": 4.39, "HSE06-D3(BJ)": 5.0}, "dipole_e_Å": 0.04, "other_bonds_since_the_reactants": "Al100–O128 parted"}, {"state": "intermediate 2", "is": "a minimum", "energy_eV": -0.53, "lengths_Å": {"H144–Cl168": 1.72, "Si155–O128": 1.66, "O124–H144": 1.09, "Si155–Cl168": 4.23, "H151–O124": 0.99, "O128–H151": 2.3}, "stiff_vibrations_per_cm": [1577, 1769, 3306], "bonded_neighbours_Å": {"O124": "H151 0.99, H144 1.09, Al110 1.91, Al103 2.08", "O128": "Si155 1.66, Al109 1.85, Al100 2.09", "H144": "O124 1.09", "H151": "O124 0.99", "Si155": "O128 1.66, C164 1.88, C156 1.88, C160 1.89", "Cl168": "none"}, "bader_charges_e": {"O124": -1.41, "O128": -1.7, "H144": 0.59, "H151": 0.66, "Si155": 3.04, "Cl168": -0.74}, "gap_eV": {"r²SCAN+rVV10": 4.95, "HSE06-D3(BJ)": 5.58}, "dipole_e_Å": 0.08}, {"state": "the path's end", "is": "no minimum, but the point to which the atoms were dragged", "energy_eV": 0.15, "lengths_Å": {"H144–Cl168": 1.28, "Si155–O128": 1.64, "O124–H144": 3.66, "Si155–Cl168": 4.91, "H151–O124": 0.97, "O128–H151": 2.28}}, {"state": "the surface after the step", "is": "a minimum", "lengths_Å": {"Si155–O128": 1.64, "H151–O124": 0.97, "O128–H151": 2.28}, "stiff_vibrations_per_cm": [3666], "bonded_neighbours_Å": {"O124": "H151 0.97, Al110 1.81, Al103 1.91", "O128": "Si155 1.64, Al109 1.86, Al100 2.11", "H151": "O124 0.97", "Si155": "O128 1.64, C164 1.88, C156 1.88, C160 1.89"}, "bader_charges_e": {"O124": -1.49, "O128": -1.7, "H151": 0.61, "Si155": 3.04}, "gap_eV": {"r²SCAN+rVV10": 5.03, "HSE06-D3(BJ)": 5.7}, "band_edges_from_the_vacuum_eV": {"r²SCAN+rVV10": {"highest_filled": -5.63, "lowest_empty": -0.61}, "HSE06-D3(BJ)": {"highest_filled": -6.39, "lowest_empty": -0.69}}, "dipole_e_Å": 0.79}, {"state": "the leaving gas", "is": "a molecule of HCl", "lengths_Å": {"H144–Cl168": 1.28}, "stiff_vibrations_per_cm": [2972], "bonded_neighbours_Å": {"H144": "Cl168 1.28", "Cl168": "H144 1.28"}, "bader_charges_e": {"H144": 0.29, "Cl168": -0.29}, "homo_lumo_gap_eV": {"r²SCAN+rVV10": 7.77, "HSE06-D3(BJ)": 8.29}}]}, "structures": {"about": "Positions in Å of the reacting groups and the atoms that hold them, with the vacuum along +z. The slab is periodic in its plane, so two bonded atoms may be printed a cell apart. The minima and saddles are r²SCAN+rVV10's.", "the path's start": "Al100 1.79 5.19 11.40; Al103 5.39 8.30 11.39; Al109 3.57 3.13 11.72; Al110 2.67 7.80 11.72; O124 4.21 7.32 12.57; O128 3.17 4.65 12.63; H144 4.35 7.59 13.48; H151 3.90 5.29 12.63; Si155 3.06 4.67 16.47; C156 2.31 3.14 15.74; H157 2.95 2.27 15.93; H158 1.33 2.93 16.16; H159 2.21 3.26 14.66; C160 3.04 4.65 18.33; H161 3.67 3.84 18.70; H162 3.42 5.58 18.74; H163 2.03 4.49 18.71; C164 4.75 5.01 15.80; H165 4.71 5.17 14.72; H166 5.20 5.90 16.26; H167 5.42 4.17 16.00; Cl168 1.83 6.27 15.89", "saddle 1": "Al100 1.69 5.23 11.27; Al103 5.40 8.29 11.40; Al109 3.60 3.13 11.82; Al110 2.70 7.77 11.71; O124 4.24 7.30 12.53; O128 3.40 4.42 13.23; H144 4.32 7.43 13.47; H151 4.03 5.14 13.05; Si155 3.57 4.27 15.40; C156 3.37 2.39 15.27; H157 3.75 2.03 16.23; H158 2.32 2.09 15.24; H159 3.93 1.86 14.50; C160 2.75 4.33 17.13; H161 3.06 3.48 17.74; H162 2.98 5.26 17.66; H163 1.66 4.29 17.03; C164 5.41 4.60 15.60; H165 5.71 5.57 15.19; H166 5.62 4.63 16.67; H167 6.04 3.81 15.18; Cl168 2.85 6.43 15.21", "saddle 2": "Al100 1.70 5.23 11.31; Al103 5.41 8.27 11.39; Al109 3.61 3.17 11.75; Al110 2.68 7.79 11.70; O124 4.15 7.14 12.62; O128 3.38 4.77 12.93; H144 4.32 7.53 13.54; H151 3.90 5.83 12.73; Si155 3.34 4.67 14.64; C156 2.76 3.02 15.31; H157 2.71 3.15 16.39; H158 1.76 2.73 14.97; H159 3.46 2.20 15.13; C160 2.17 5.95 15.37; H161 2.27 5.85 16.45; H162 2.47 6.98 15.15; H163 1.10 5.80 15.16; C164 5.02 4.98 15.38; H165 5.44 5.94 15.08; H166 4.89 5.04 16.47; H167 5.74 4.18 15.20; Cl168 4.59 8.55 15.24", "the surface after the step": "Al100 1.76 5.19 11.40; Al103 5.39 8.29 11.40; Al109 3.57 3.14 11.76; Al110 2.71 7.78 11.72; O124 4.23 7.36 12.61; O128 3.16 4.58 12.86; H151 4.48 6.42 12.63; Si155 3.22 4.60 14.50; C156 2.72 2.98 15.32; H157 2.70 3.15 16.40; H158 1.73 2.63 15.01; H159 3.44 2.17 15.15; C160 2.09 5.88 15.32; H161 2.22 5.71 16.39; H162 2.41 6.91 15.13; H163 1.02 5.80 15.13; C164 4.89 5.02 15.25; H165 5.27 5.98 14.90; H166 4.73 5.11 16.33; H167 5.65 4.25 15.12"}, "notes_on_the_results": {"doubts": ["Another proposed path, which might be lower, came to nothing in DFT. It reacted in another way first."]}, "run_times": ["search for the step's paths with the learned potential PET-MAD and D3(BJ) (168 atoms): 6,516 s on 16 vCPUs (AMD EPYC).", "first guesses at the step's saddles with the learned potential PET-MAD and D3(BJ) (168 atoms): 577 s on 16 vCPUs (AMD EPYC).", "searches for saddles and their ends with a learned potential, and not DFT, 3 runs (168 atoms): 41 to 450 s each on one shared H100.", "turning groups about their bonds, with no energies: 2 s on 4 vCPUs (AMD EPYC).", "relaxations with a learned potential, and not DFT, 2 runs (166 to 168 atoms): 25 to 37 s each on one shared H100.", "checks of the proposed structures with the learned potential PET-MAD and D3(BJ), 2 runs (168 atoms): 28 to 163 s each on 8 vCPUs (AMD EPYC, Intel Xeon).", "r²SCAN+rVV10 relaxation in our DFT code, with the learned potential PET-MAD choosing the steps, 10 runs (154 to 168 atoms): 34 to 87 s each on 16 vCPUs (AMD EPYC, Intel Xeon).", "r²SCAN+rVV10 single point in our DFT code, with a search for lower electronic states, 16 runs (154 to 168 atoms): 48 to 113 s each on 16 vCPUs (AMD EPYC, Intel Xeon).", "r²SCAN+rVV10 relaxation of a molecule in our DFT code, with the learned potential PET-MAD choosing the steps, 2 runs (2 to 14 atoms): 17 to 24 s each on 8 vCPUs (AMD EPYC).", "r²SCAN+rVV10 single point of a molecule in our DFT code, with a search for lower electronic states, 2 runs (2 to 14 atoms): 21 to 23 s each on 8 vCPUs (AMD EPYC).", "r²SCAN+rVV10 search for saddles and their ends in our DFT code, with the learned potential PET-MAD choosing the steps (168 atoms): 4,371 s on 16 vCPUs (AMD EPYC).", "search for the lowest product with the learned potential PET-MAD and D3(BJ) (168 atoms): 463 s on 16 vCPUs (Intel Xeon).", "rev-vdW-DF2 single point in our DFT code, with a search for lower electronic states, 2 runs (154 to 166 atoms): 30 to 68 s each on 16 vCPUs (AMD EPYC).", "RPBE single point in our DFT code, with a search for lower electronic states, 2 runs (154 to 166 atoms): 27 to 32 s each on 16 vCPUs (AMD EPYC).", "HSE06-D3(BJ) single point in our DFT code, with a search for lower electronic states (166 atoms): 17 s on one H200.", "ωB97M-V single point in our DFT code, with a search for lower electronic states, 2 runs (154 to 166 atoms): 21 to 26 s each on one H200.", "rev-vdW-DF2 single point of a molecule in our DFT code, with a search for lower electronic states, 2 runs (2 to 14 atoms): 23 to 24 s each on 8 vCPUs (AMD EPYC).", "RPBE single point of a molecule in our DFT code, with a search for lower electronic states, 2 runs (2 to 14 atoms): 7 to 12 s each on 8 vCPUs (AMD EPYC).", "HSE06-D3(BJ) single point of a molecule in our DFT code, with a search for lower electronic states, 2 runs (2 to 14 atoms): 17 to 30 s each on 8 vCPUs (AMD EPYC).", "ωB97M-V single point of a molecule in our DFT code, with a search for lower electronic states, 2 runs (2 to 14 atoms): 46 to 75 s each on 8 vCPUs (AMD EPYC).", "HSE06-D3(BJ) single point in our DFT code, with a search for lower electronic states (154 atoms): 18 s on one H100.", "rev-vdW-DF2 single points on 5 structures in our DFT code, with a search for lower electronic states (168 atoms): 201 s on 16 vCPUs (AMD EPYC).", "RPBE single points on 5 structures in our DFT code, with a search for lower electronic states (168 atoms): 208 s on 16 vCPUs (AMD EPYC).", "HSE06-D3(BJ) single points on 5 structures in our DFT code, with a search for lower electronic states (168 atoms): 85 s on one H200.", "ωB97M-V single points on 5 structures in our DFT code, with a search for lower electronic states (168 atoms): 133 s on one H200.", "r²SCAN+rVV10 force constants by finite differences in our DFT code, 6 runs (154 to 168 atoms): 337 to 830 s each on 16 vCPUs (AMD EPYC).", "r²SCAN+rVV10 force constants by finite differences in our DFT code, 2 runs (2 to 14 atoms): 43 to 180 s each on 8 vCPUs (AMD EPYC)."]}